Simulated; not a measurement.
{"formula": "BaSe", "space_group": "Fm-3m", "property": "the electronic permittivity and Born charges in a chosen functional, on the same structure", "method": {"name": "the electrons' response, starting from the crystal as relaxed in r²SCAN+rVV10", "program": "our DFT code", "settings": {"functional": "r2scan"}, "run_in": "r²SCAN", "as_run": ["Our DFT code calculated the response to a field by perturbation theory in r²SCAN, on the structure from r²SCAN+rVV10."], "by_quantity": ["birefringence: r²SCAN, on the structure from r²SCAN+rVV10, of the electrons alone, at long wavelengths; in size", "electronic permittivity: r²SCAN, on the structure from r²SCAN+rVV10", "refractive index: r²SCAN, on the structure from r²SCAN+rVV10, of the electrons alone, at long wavelengths"], "in_general": "Perturbation theory in the chosen functional, with no U, gives the electrons' response to a uniform field, with local fields and exchange and correlation. The structure and magnetic order stay the ground state's, so a difference between functionals is the electrons' alone. Against about 20 crystals' measurements, the mean permittivity in PBEsol was typically 10% high, in r²SCAN 4% high and in HSE06 2% off, more at narrow gaps. Our DFT code, or in a repeat VASP, gives the permittivity and the Born charges, and our own scripts impose the crystal's symmetry and the charges' sum rule, and take square roots for the indices."}, "notes": ["Our DFT code calculated the response to a field by perturbation theory in r²SCAN, on the structure from r²SCAN+rVV10."], "structure": {"cell": {"a": 6.608}, "sites": [["Ba", "4a", 0, 0, 0], ["Se", "4b", 0.5, 0.5, 0.5]], "relaxed_in": "r²SCAN+rVV10", "starting_structure": "a measured one from the Crystallography Open Database"}, "values": {"electronic_permittivity_in_r²SCAN": 4.79, "refractive_index_in_r²SCAN": 2.189, "birefringence_in_r²SCAN": 0}, "notes_on_the_results": {"notes": ["Electronic permittivity ε∞, with the ions held: 4.79. Well below the gap and above the vibrations, the mean gives a refractive index of 2.189.", "Born charges in e, as means over directions: Ba +2.54, Se −2.54."]}, "run_times": {"this_calculation": ["Our DFT code, r²SCAN single point (2 atoms, 6×6×6 k-mesh): 2 s on 4 vCPUs (Intel Xeon).", "Our DFT code, r²SCAN DFPT permittivity and Born charges with their ground state (2 atoms, 6×6×6 k-mesh, 6×6×6 k-mesh for the field's response in a reduced basis): 19 s on 4 vCPUs (Intel Xeon).", "Together these used 84 vCPU-seconds."]}}